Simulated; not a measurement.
{"series": "Knocking F, kicked with any ligands of its own, off GaN, along the normal", "what_changes": "the face and its ending, and with them the slab", "about": "These values are gathered from the members' own records, and the series may have further members that aren't given here. A pair of members is compared in the methods that have both. The methods disagree on it if two put it in opposite orders, each by more than any stated margin, and it's otherwise too close to tell if one is within that margin. Signs are counted likewise. A percentage is null where the mean size is within the margin. Agreement between methods doesn't show that they're right.", "quantities": [{"quantity": "the least kick that takes it off, in eV", "methods_and_checks": ["Molecular dynamics in r²SCAN in VASP, on few k-points, with each threshold found to within 3%. Where surfaces are compared, each has one site, chosen for its few bonds to the host, and beside a foreign atom if any is. It needn't be the easiest site. A group's atoms all get the same velocity, and the threshold for a recoil of just one of them could be quite different. A sample was searched again in other functionals. Three thresholds in r²SCAN were checked against electron-beam damage. A threshold's largest part is the energy to free an atom, which was checked by 24 elements' cohesive energies, without zero-point or spin–orbit terms. In r²SCAN those are a mean of 0.36 eV (6%) off, and the differences between elements 0.51 eV (25%), of which 94% have the right sign. The three thresholds meet the marks that were set beforehand, and those differences miss theirs, of 20%. Neither check has a surface of this sort, so it's unchecked."], "members": [{"member": "GaN(0001), with three F for every four top Ga atoms: F from atom 109, with 1 bond to Ga", "r²SCAN": 5.73}, {"member": "GaN(10-10), with one F on each top Ga and one H on each top N: F from atom 96, with 1 bond to Ga", "r²SCAN": 5.93, "PBEsol": 6.17, "RPBE": 5.47}]}, {"quantity": "the frozen removal energy, in eV", "methods_and_checks": ["In VASP, on few k-points. The energy to take the kicked atoms far away with every atom frozen, theirs and the slab's, as single points on the r²SCAN structure. The slab and the free atoms are each neutral, and each the lowest that a few starting spins led to. The other methods start from r²SCAN's electronic states, and only rVV10 has long-range dispersion. Nothing relaxes, so it's more than a desorption energy. It can't be measured."], "members": [{"member": "GaN(0001), with three F for every four top Ga atoms: F from atom 109, with 1 bond to Ga", "r²SCAN": 5.55, "r²SCAN+rVV10": 5.6, "PBEsol": 5.75, "RPBE": 5.25, "HSE06": 5.5}, {"member": "GaN(10-10), with one F on each top Ga and one H on each top N: F from atom 96, with 1 bond to Ga", "r²SCAN": 5.72, "r²SCAN+rVV10": 5.78, "PBEsol": 5.99, "RPBE": 5.4, "HSE06": 5.62}], "agreement": {"margin": 0.1, "all methods": {"on_each_member's_sign": {"agree": 2, "disagree": 0}, "on_each_pair's_order": {"agree": 1, "disagree": 0}}, "r²SCAN+rVV10 against r²SCAN": {"on_each_member's_sign": {"agree": 2, "disagree": 0}, "on_each_pair's_order": {"agree": 1, "disagree": 0}, "mean_difference": 0.055, "mean_absolute_difference_as_percent_of_the_mean_size": 1.0, "mean_absolute_difference_in_changes_between_members_as_percent_of_their_mean_size": 5.9}, "PBEsol against r²SCAN": {"on_each_member's_sign": {"agree": 2, "disagree": 0}, "on_each_pair's_order": {"agree": 1, "disagree": 0}, "mean_difference": 0.235, "mean_absolute_difference_as_percent_of_the_mean_size": 4.2, "mean_absolute_difference_in_changes_between_members_as_percent_of_their_mean_size": 41.2}, "RPBE against r²SCAN": {"on_each_member's_sign": {"agree": 2, "disagree": 0}, "on_each_pair's_order": {"agree": 1, "disagree": 0}, "mean_difference": -0.31, "mean_absolute_difference_as_percent_of_the_mean_size": 5.5, "mean_absolute_difference_in_changes_between_members_as_percent_of_their_mean_size": 11.8}, "HSE06 against r²SCAN": {"on_each_member's_sign": {"agree": 2, "disagree": 0}, "on_each_pair's_order": {"agree": 1, "disagree": 0}, "mean_difference": -0.075, "mean_absolute_difference_as_percent_of_the_mean_size": 1.3, "mean_absolute_difference_in_changes_between_members_as_percent_of_their_mean_size": 29.4}}}]}